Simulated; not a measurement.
{"material": "Rh(001) on ZnAl₂O₄(001) (spinel structure)", "family": "metal films on oxides and halides", "design": {"metal": "Rh(001)", "substrate": "ZnAl2O4(001)"}, "interface": "Rh(001) on ZnAl₂O₄(001) (spinel structure)", "metal_structure": "fcc", "model": "A clean film on a clean face, at 0 K. It is strained to a common cell with at least six of its atoms to a layer, and never to a smaller one or a multiple of that, even where the two lattices match, so it usually meets the face at many different sites. The work of adhesion is the work to part them, or twice the metal's surface energy if that is less. The contact angle follows from it by the Young–Dupré equation.", "method": "r²SCAN+rVV10 with PAW at 450 eV, in the DFT code. The learned potential PET-MAD searched for the face's reconstruction and the film's placing, and DFT relaxed the lowest that it found, with the ceramic's lower half held and the film's outer layers rigid. There is no dipole correction. Each material's crystal and surface energy, and an insulator's band edges, were calculated once beforehand, and aren't among this design's timed runs.", "check_against_measurements": {"summary": "The work of adhesion was compared with published wetting, mostly read at second hand (Harding 1970, Ogino 1973, Li 1992, Gladkikh 2015, and others). Nearly all is of liquid drops, whose works were divided by 0.78, the median ratio of the liquids' measured tensions to the calculated surface energies. On 46 pairs, changes were 0.73 J/m² off, against 0.84 for predicting none, but changes of substrate alone were no better than predicting none, and Fe, Co and Ni on silica came out about 1 J/m² too low. So the least change is supported only for a change of metal. A single contact angle, fitted to all pairs, does better, at 0.60. Pairs that reacted in the laboratory were left out, though some are allowed here, such as Ti on MgO. The angle was not scored, and the height and the barrier are unchecked. Three pairs that were found later, on Y₂O₃ and BaTiO₃, were missed by 0.4 to 0.6 J/m², and leave those figures nearly as they are. Only 16 of the listed crystals were compared, so the rest are unchecked, as are films of Sb, Bi and compounds.", "properties": {"work of adhesion": {"bar": "missed, with an error in a change of 0.73 J/m² where at most 0.45 was allowed, and 73% of signs right where 80% were needed", "least_change_taken_as_resolved": "0.8 J/m²"}}, "failed": {"a work of adhesion's change between two substrates": "an error in a change of 0.68 J/m², against a bar of 0.45 and 0.60 for predicting no change"}}, "work_of_adhesion_J_per_m2": 1.46, "work_to_part_J_per_m2": 1.46, "work_to_part_before_sides_relax_J_per_m2": 1.97, "work_to_part_by_PET_MAD_J_per_m2": 0.96, "contact_angle_degrees": 122, "metal_surface_energy_J_per_m2": 3.08, "ceramic_surface_energy_mean_of_both_faces_J_per_m2": 1.85, "first_layer_above_highest_ceramic_atom_angstrom": 1.67, "first_layer_to_nearest_ceramic_atom": {"Rh–Zn": {"least_angstrom": 2.47, "mean_angstrom": 3.37}, "Rh–O": {"least_angstrom": 2.18, "mean_angstrom": 2.78}, "Rh–Al": {"least_angstrom": 2.72, "mean_angstrom": 3.21}}, "area_angstrom2": 65.0, "film_principal_strains": [0.0032, 0.0032], "angle_as_laid_between_film_shortest_in_plane_bond_and_face_shortest_repeat_degrees": 0.0, "k_mesh": [3, 3, 1], "electron_barrier_with_HSE06_edges_eV": 3.02, "ceramic_HSE06_gap_on_its_mesh_eV": 6.05, "barrier_range_over_the_middle_atoms_eV": 0.76, "barrier_definition": "The bulk's HSE06 conduction edge, lined up on the electrostatic potential at the slab's middle atoms, less the slab's r²SCAN+rVV10 Fermi level. The range is the span of those atoms' line-ups. That span is between single sites of a thin, relaxed slab, and isn't the mean's error. In 101 test designs the innermost atoms alone moved the mean by at most about 0.25 eV.", "bulk_HSE06_and_r2SCAN_edges_seconds_on_16_CPUs": 11, "structure_relaxed_by_PET_MAD": {"cell_angstrom": [[5.701, 5.701, 0.0], [-5.701, 5.701, 0.0], [0.0, 0.0, 25.414]], "elements": ["Zn", "O", "O", "O", "O", "Al", "Al", "Al", "Al", "O", "O", "O", "O", "Zn", "Zn", "O", "O", "O", "O", "Al", "Al", "Al", "Al", "O", "O", "O", "O", "Zn", "Zn", "O", "O", "O", "O", "Al", "Al", "Al", "Al", "O", "O", "O", "O", "Zn", "Zn", "O", "O", "O", "O", "Al", "Al", "Al", "Al", "O", "O", "O", "O", "Zn", "Rh", "Rh", "Rh", "Rh", "Rh", "Rh", "Rh", "Rh", "Rh", "Rh", "Rh", "Rh", "Rh", "Rh", "Rh", "Rh", "Rh", "Rh", "Rh", "Rh", "Rh", "Rh", "Rh", "Rh", "Rh", "Rh", "Rh", "Rh", "Rh", "Rh", "Rh", "Rh", "Rh", "Rh", "Rh", "Rh"], "positions_angstrom": [[-1.383, 1.423, 5.756], [-0.003, 11.272, 5.501], [0.003, 5.433, 5.569], [-0.006, 8.817, 5.57], [0.001, 2.979, 5.5], [-1.391, 9.946, 5.832], [-1.383, 4.301, 5.815], [1.389, 4.306, 5.831], [1.381, 9.949, 5.815], [2.937, 5.52, 5.778], [-2.939, 5.522, 5.758], [2.761, 3.028, 5.777], [-2.764, 3.028, 5.759], [1.392, 1.43, 5.75], [-0.0, 7.126, 6.504], [1.598, 4.288, 7.665], [-4.108, 4.261, 7.643], [4.101, 4.26, 7.666], [-1.594, 4.288, 7.643], [-2.833, 8.549, 7.783], [2.829, 8.551, 7.751], [2.831, 5.701, 7.784], [-2.83, 5.699, 7.75], [-1.552, 7.122, 7.805], [4.068, 7.128, 7.784], [-4.069, 7.121, 7.783], [1.55, 7.128, 7.806], [-0.0, 9.976, 8.729], [-0.0, 4.276, 8.729], [-2.848, 8.387, 9.646], [2.845, 8.42, 9.671], [-2.848, 5.829, 9.647], [2.845, 5.88, 9.652], [-4.288, 7.113, 9.666], [1.432, 7.138, 9.762], [-1.415, 7.115, 9.698], [-1.437, 1.438, 9.731], [-0.02, 2.683, 9.812], [0.022, 8.391, 9.844], [0.001, 0.159, 9.822], [-0.004, 5.857, 9.846], [2.848, 4.321, 10.799], [-2.856, 4.274, 10.902], [-1.293, 7.122, 11.607], [-1.213, 1.43, 11.682], [1.286, 1.42, 11.588], [1.204, 7.125, 11.723], [-0.044, 11.386, 11.688], [0.036, 5.676, 11.705], [0.004, 8.557, 11.714], [-0.011, 2.849, 11.687], [1.215, 4.237, 11.816], [1.204, 9.993, 12.007], [-1.224, 9.949, 11.824], [-1.212, 4.284, 12.003], [2.842, 2.001, 12.577], [4.72, 9.882, 14.162], [6.634, 7.969, 14.347], [2.856, 11.755, 14.436], [2.864, 7.937, 14.271], [4.773, 6.09, 14.296], [0.988, 9.882, 14.166], [6.65, 11.793, 14.279], [8.566, 9.866, 14.245], [4.778, 13.67, 14.347], [4.778, 11.757, 16.149], [6.662, 9.895, 16.075], [8.556, 7.988, 16.171], [2.857, 9.832, 16.145], [4.738, 7.99, 16.126], [6.637, 6.058, 16.152], [0.976, 7.986, 16.122], [2.857, 6.08, 16.162], [4.755, 4.186, 16.082], [4.757, 9.874, 18.02], [6.657, 7.973, 18.02], [2.857, 11.774, 18.02], [2.857, 7.973, 18.02], [4.757, 6.073, 18.02], [0.957, 9.874, 18.02], [6.657, 11.774, 18.02], [8.558, 9.874, 18.02], [4.757, 13.674, 18.02], [4.757, 11.774, 19.914], [6.657, 9.874, 19.914], [8.558, 7.973, 19.914], [2.857, 9.874, 19.914], [4.757, 7.973, 19.914], [6.657, 6.073, 19.914], [0.957, 7.973, 19.914], [2.857, 6.073, 19.914], [4.757, 4.173, 19.914]]}, "structure_relaxed_by_DFT": {"cell_angstrom": [[5.701, 5.701, 0.0], [-5.701, 5.701, 0.0], [0.0, 0.0, 25.414]], "elements": ["Zn", "O", "O", "O", "O", "Al", "Al", "Al", "Al", "O", "O", "O", "O", "Zn", "Zn", "O", "O", "O", "O", "Al", "Al", "Al", "Al", "O", "O", "O", "O", "Zn", "Zn", "O", "O", "O", "O", "Al", "Al", "Al", "Al", "O", "O", "O", "O", "Zn", "Zn", "O", "O", "O", "O", "Al", "Al", "Al", "Al", "O", "O", "O", "O", "Zn", "Rh", "Rh", "Rh", "Rh", "Rh", "Rh", "Rh", "Rh", "Rh", "Rh", "Rh", "Rh", "Rh", "Rh", "Rh", "Rh", "Rh", "Rh", "Rh", "Rh", "Rh", "Rh", "Rh", "Rh", "Rh", "Rh", "Rh", "Rh", "Rh", "Rh", "Rh", "Rh", "Rh", "Rh", "Rh", "Rh"], "positions_angstrom": [[-1.383, 1.423, 5.756], [-0.003, 11.272, 5.501], [0.003, 5.433, 5.569], [-0.006, 8.817, 5.57], [0.001, 2.979, 5.5], [-1.391, 9.946, 5.832], [-1.383, 4.301, 5.815], [1.389, 4.306, 5.831], [1.381, 9.949, 5.815], [2.937, 5.52, 5.778], [-2.939, 5.522, 5.758], [2.761, 3.028, 5.777], [-2.764, 3.028, 5.759], [1.392, 1.43, 5.75], [-0.0, 7.126, 6.504], [1.598, 4.288, 7.665], [-4.108, 4.261, 7.643], [4.101, 4.26, 7.666], [-1.594, 4.288, 7.643], [-2.833, 8.549, 7.783], [2.829, 8.551, 7.751], [2.831, 5.701, 7.784], [-2.83, 5.699, 7.75], [-1.552, 7.122, 7.805], [4.068, 7.128, 7.784], [-4.069, 7.121, 7.783], [1.55, 7.128, 7.806], [0.0, 9.976, 8.729], [0.0, 4.276, 8.729], [-2.849, 8.388, 9.636], [2.845, 8.417, 9.663], [-2.849, 5.833, 9.636], [2.845, 5.884, 9.646], [-4.288, 7.116, 9.664], [1.432, 7.14, 9.764], [-1.416, 7.117, 9.695], [-1.439, 1.44, 9.734], [-0.024, 2.683, 9.804], [0.021, 8.39, 9.832], [-0.004, 0.166, 9.808], [-0.002, 5.862, 9.832], [2.848, 4.324, 10.796], [-2.854, 4.278, 10.895], [-1.293, 7.125, 11.585], [-1.208, 1.428, 11.691], [1.286, 1.424, 11.562], [1.201, 7.125, 11.717], [-0.034, 11.386, 11.666], [0.027, 5.676, 11.683], [-0.001, 8.56, 11.695], [-0.006, 2.853, 11.672], [1.217, 4.248, 11.799], [1.201, 9.991, 11.969], [-1.225, 9.959, 11.808], [-1.208, 4.281, 11.969], [2.84, 1.968, 12.568], [4.74, 9.864, 14.133], [6.629, 7.948, 14.311], [2.856, 11.711, 14.395], [2.856, 7.962, 14.221], [4.776, 6.072, 14.226], [0.972, 9.868, 14.134], [6.636, 11.774, 14.219], [8.556, 9.833, 14.171], [4.78, 13.653, 14.309], [4.78, 11.736, 16.1], [6.671, 9.882, 16.031], [8.556, 7.967, 16.116], [2.856, 9.814, 16.104], [4.732, 7.97, 16.077], [6.633, 6.035, 16.103], [0.978, 7.97, 16.074], [2.855, 6.064, 16.093], [4.741, 4.179, 16.033], [4.756, 9.856, 17.97], [6.656, 7.956, 17.97], [2.856, 11.756, 17.97], [2.856, 7.956, 17.97], [4.756, 6.056, 17.97], [0.956, 9.856, 17.97], [6.656, 11.756, 17.97], [8.556, 9.856, 17.97], [4.756, 13.657, 17.97], [4.756, 11.756, 19.864], [6.656, 9.856, 19.864], [8.556, 7.956, 19.864], [2.856, 9.856, 19.864], [4.756, 7.956, 19.864], [6.656, 6.056, 19.864], [0.956, 7.956, 19.864], [2.856, 6.056, 19.864], [4.756, 4.156, 19.864]]}, "notes_on_the_results": {"warnings": ["The ceramic's highest atom, from which the height is taken, is one Zn that stands 0.61 Å higher than the top of the bare face. It needn't have risen alone.", "Relaxed from where they part, the two sides would give 1.55 J/m². The work to part is less, since a side lies lower when it's relaxed as it was first made."]}, "run_times": ["search of a film's placings with PET-MAD (92 atoms): 68 s on 16 vCPUs (AMD EPYC).", "r²SCAN+rVV10 relaxation of a slab, 5 runs (36 to 92 atoms): 19 to 163 s each on 16 vCPUs (AMD EPYC, Intel Xeon).", "r²SCAN+rVV10 levels of a slab (92 atoms): 57 s on 16 vCPUs (Intel Xeon)."]}